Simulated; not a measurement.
{"formula": "Ta14NbV", "space_group": "Cmmm", "property": "orbital make-up of the electronic states", "method": {"name": "r²SCAN, with Löwdin's projections of the states", "program": "our DFT code", "known_error": "In our tests on 61 crystals, our DFT code and VASP agreed within 0.05 eV on a centre and 1 point on a share nine times in ten, but another choice of orbitals often changes a share by 10 to 60% of itself, and typically moves a centre by 0.1 eV, or by 0.3 for an early metal's d and 0.7 for a metal's p."}, "notes": ["Our DFT code projects the states on free atoms' orbitals, made orthogonal by Löwdin's method, and our own script averages over energy, so counts and shares are approximate.", "A shell's centre is the mean energy of the middle 80% of its filled states, over all its element's atoms, and its marks are the means around their 10% and 90% points. Its count includes its share of the bonds, so a formally empty shell has one too.", "Energies are from the Fermi level, and states are counted down to −17 eV. A shell may have gaps between its marks, so its centre is a mean and needn't be a level. Weight in a distant band can pull a mark far out, and the centre too.", "Densities of states are of both spins, and are converged to about 5%, except beside narrow peaks and in dips. Those at the Fermi level are averaged over about 0.1 eV, so beside a steep edge they take in its tail.", "The rest of the states lies in shells that aren't named, such as most elements' outer s, or in no orbital, as between the atoms. Most metals' empty p shells aren't projected on, so their neighbours' counts and shares take in part of that weight.", "These states are calculated without spin–orbit coupling, which would split Ta 5d.", "The remaining notes are on the crystal's structure and ground state.", "r²SCAN can give a metal moments that are too large, or that the real one lacks, and can choose the wrong order."], "caution": "The crystal's structure or ground state is in some doubt; see the notes after the results.", "structure": {"cell": {"a": 6.579, "b": 9.318, "c": 9.303}, "sites": [["Ta", "2a", 0, 0, 0], ["Ta", "2b", 0.5, 0, 0], ["Ta", "4e", 0.25, 0.25, 0], ["Ta", "4f", 0.25, 0.25, 0.5], ["Ta", "8n", 0, 0.2486, 0.2488], ["Ta", "8o", 0.2492, 0, 0.2556], ["Nb", "2c", 0.5, 0, 0.5], ["V", "2d", 0, 0, 0.5]], "relaxed_in": "r²SCAN", "starting_structure": "a calculated one from the Alexandria database"}, "values": {"filled_shells": {"Ta 5d": {"electrons_per_atom": 4.0, "centre_eV": -1.74, "lower_mark_eV": -3.8, "upper_mark_eV": -0.3}, "Nb 4d": {"electrons_per_atom": 4.4, "centre_eV": -1.7, "lower_mark_eV": -3.7, "upper_mark_eV": -0.3}, "V 3d": {"electrons_per_atom": 3.8, "centre_eV": -1.41, "lower_mark_eV": -3.1, "upper_mark_eV": -0.3}}, "states_at_the_fermi_level_per_eV_per_atom": 1.16, "mean_states_per_eV_per_atom_in_ranges_from_the_fermi_level": {"−1.5 to 0 eV": 1.51, "−0.3 to 0 eV": 1.42, "0 to 0.3 eV": 1.04, "0 to 1.5 eV": 0.62}, "shares_at_the_fermi_level_percent": {"Ta 5d": 74, "V 3d": 6, "Nb 4d": 5, "the rest": 16}, "states_at_the_fermi_level_per_eV_per_atom_of_its_element": {"Ta 5d": 0.98, "Nb 4d": 0.92, "V 3d": 1.06}}, "ground_state": {"method": "r²SCAN", "program": "our DFT code", "energy_above_hull_meV_per_atom": 29, "magnetic_order": "antiferromagnetic", "kind_of_order_is_decided_in_this_method": false}, "notes_on_the_results": {"notes": ["Within 1.5 eV of the Fermi level the density of states, per eV and atom and averaged over about 0.1 eV, is highest (1.92) at −1.45 eV. It stays above half of that from −1.73 to +0.28 eV, which reaches beyond those 1.5 eV. Within 1.5 eV of the Fermi level it is lowest (0.28) at +1.30 eV.", "The remaining notes are on the crystal's structure and ground state.", "The magnetic order is undecided, since the lowest states are too close to rank with confidence."]}, "run_times": {"this_property": ["Our DFT code, r²SCAN single point with density of states (32 atoms, 147 k-points, 576-point k-mesh for the density of states, spin-polarised): 7.1 min on 16 vCPUs (Intel Xeon)."]}}